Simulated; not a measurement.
{"formula": "Ni2PtCu", "space_group": "Cmmm", "property": "electric field gradients and quadrupole couplings", "method": {"name": "r²SCAN", "program": "our DFT code", "known_error": "These runs use our DFT code's usual PAW data, as the ground state did."}, "notes": ["The gradients are for atoms at rest. Vzz is the tensor's principal value of largest size. A coupling is the size of eQVzz/h, for the isotope's tabulated quadrupole moment Q (Stone, IAEA, INDC(NDS)-0833, 2021).", "Spin–orbit coupling is left out, which can move the gradients at and beside Pt. In our tests it moved some heavy elements' by next to nothing, and Bi's in Bi₂Se₃ by over half.", "We haven't compared a gradient at Pt with measurement, so the known error doesn't cover it.", "The gradients are those of the magnetic state, whose order, uneven filling of the orbitals or slight distortion can give a site a gradient or an asymmetry that the structure's symmetry forbids. Where it makes a site's atoms differ, the largest is given. An NQR line leaves out the hyperfine field of that order, which would split it.", "The remaining notes are on the crystal's structure and ground state.", "r²SCAN can give a metal moments that are too large, or that the real one lacks, and can choose the wrong order."], "caution": "Some of these results are doubtful; see the notes after them.", "structure": {"cell": {"a": 5.139, "b": 7.194, "c": 2.627}, "sites": [["Ni", "4e", 0.25, 0.25, 0], ["Pt", "2c", 0.5, 0, 0.5], ["Cu", "2d", 0, 0, 0.5]], "relaxed_in": "r²SCAN", "starting_structure": "a calculated one from the Alexandria database"}, "values": {"sites": {"Ni": {"Vzz_1e21_V_per_m2": -1.32, "asymmetry": 0.38, "isotope": "61Ni", "quadrupole_coupling_size_MHz": 5.18, "highest_NQR_line_MHz": 2.65}, "Pt": {"Vzz_1e21_V_per_m2": -4.19, "asymmetry": 0.49, "Vzz_axis": "along c (towards a neighbouring Pt)"}, "Cu": {"Vzz_1e21_V_per_m2": -1.85, "asymmetry": 0.38, "isotope": "63Cu", "quadrupole_coupling_size_MHz": 9.83, "highest_NQR_line_MHz": 5.03}}}, "ground_state": {"method": "r²SCAN", "program": "our DFT code", "energy_above_hull_meV_per_atom": 54, "magnetic_order": "ferromagnetic"}, "notes_on_the_results": {"notes": ["By Löwdin's projections in our DFT code, Pt's d orbitals hold 9.05 electrons, and dxy + dx²−y² − (dxz + dyz)/2 − dz² is +0.10, with z along the axis of Vzz. These counts move charge from anions to cations, so they compare only between sites with like neighbours, and to about 0.03 electron. A positive imbalance makes Vzz more positive, but uneven p orbitals, which aren't counted, often outweigh it.", "The gradient at Pt is what is left of large parts that cancel.", "The gradient at Ni is less sure than the known error says. In our repeats of gradients over 0.3 × 10²¹ V/m² that passed our other checks, our DFT code's and VASP's sizes differed by over a quarter at 17 of 48 sites of Ni, against 4% of the sites of most other elements.", "At Ni and Cu, a coarser mesh of k-points may change the gradient by up to a quarter, or by 0.04 × 10²¹ V/m² where it is small."]}, "run_times": {"this_property": ["Our DFT code, r²SCAN single point with electric field gradients (4 atoms, 20,328 k-points, spin-polarised): 2.4 min on 16 vCPUs (Intel Xeon).", "Our DFT code, r²SCAN single point with electric field gradients on a coarser k-mesh as a check (4 atoms, 8,192 k-points, spin-polarised): 67 s on 16 vCPUs (Intel Xeon).", "Our DFT code, r²SCAN single point (4 atoms, 4,732 k-points, spin-polarised): 2.5 min on 16 vCPUs (Intel Xeon).", "Together these used 95 vCPU-minutes."]}}